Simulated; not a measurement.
{"title": "First ligand exchange, on Ge(100)-(2×1), with one SH and one H on each dimer, and every SH on the same side of the row: ZnEt₂ binds at S–H and loses Et as C₂H₆", "sort": "first ligand exchange", "process": "Steps of this sort occur in a precursor's half-cycle of atomic layer deposition. These molecules and this surface are one of many combinations that were calculated for comparison, and need not be a working process.", "equation": "S–H* + ZnEt₂ → S–ZnEt* + C₂H₆", "notation": "A star marks what is bound to the surface. Et is ethyl.", "surface": "Ge(100)-(2×1), with one SH and one H on each dimer, and every SH on the same side of the row", "molecules": ["ZnEt₂, diethylzinc (DEZ)", "C₂H₆, ethane"], "series": [{"series": "on several surfaces: ZnEt₂ binds at X–H and loses Et as C₂H₆", "what_changes": "the surface", "here": "Ge(100)-(2×1), with one SH and one H on each dimer, and every SH on the same side of the row"}], "method": {"slab": "The slab was cut from the bulk crystal, with 7 atomic layers and an H-capped back. The lowest 2 layers and their H are held. The best arrangements from annealing with the learned potential PET-MAD-S were at most 0.01 eV lower in DFT. The cell has r²SCAN+rVV10's own lattice constants. For this record DFT relaxed all but the 32 held atoms of the slab's 84 (Ge₅₆H₂₄S₄), in a periodic cell of 11.31 by 11.31 Å at 90° (1.28 nm²) that is 30 Å high.", "dft": "Plane-wave PAW DFT in our DFT code, with a cutoff of 510 eV (around which the plane waves fade out), a 2×2 mesh of k-points shifted from Γ by 0.5 and 0.5 of a step, Gaussian smearing of 0.01 eV and a dipole correction. Each gas is one molecule in a box, at the same cutoff. Structures were converged on r²SCAN+rVV10's own forces, to 0.03 eV/Å unless a doubt says otherwise, by our optimiser, in which a learned potential only chooses the next point. Each energy is then a single point with a search for lower electronic states, magnetic ones included. The values in HSE06-D3(BJ), rev-vdW-DF2, RPBE and ωB97M-V are such single points on r²SCAN+rVV10's structures, and not those methods' own minima or saddles. RPBE has no dispersion term, so can put a state that dispersion binds, as it does a large adsorbed molecule, far too high.", "search": "Paths were searched with the potential PET-MAD (PET-MAD-S 1.6, learned from r²SCAN without spin), with D3(BJ) added. From 8 choices of reacting atoms it relaxed 279 poses with the bonds half made, tried to climb from 35 of them to saddles, and drove the bonds from 20 other starts, and found 22 paths, repeats included. The choices were of these sorts: at an SH bonded to one Ge, with that group's own hydrogen; at an SH bonded to one Ge, with that group's own hydrogen, from a start that also touches an SH bonded to one Ge. A second learned potential made 192 further searches for saddles and relaxed 200 poses of the adsorbed gas. The path that is given began as the second potential's proposal. 9 of the lowest paths were then tried in DFT. The record gives one that runs downhill from the gas if there is one, and otherwise the lowest, preferring those without side reactions. Each saddle has a negative curvature in DFT, and was followed down on both sides. A lower path, or another reaction altogether, may exist. Any barrier between the gas and the path's start wasn't searched for in DFT.", "clusters": "A value “on a cluster” is the slab's in ωB97M-V, plus the named method's less ωB97M-V's on C4H18Ge3S2Zn, which is cut from each structure around the reacting atoms, with H on its 6 cut bonds. A gas is its own cluster. Those runs are our DFT code's, all-electron and scalar-relativistic, with the functionals in x2c-TZVPPall with added diffuse functions, and with no counterpoise correction. CCSD(T) is on restricted Hartree–Fock orbitals, with a frozen core and frozen natural orbitals, in x2c-TZVPPall, and MP2 adds the step to x2c-QZVPPall with diffuse functions, without extrapolating. Whatever the cluster leaves out, such as most of a molecule's binding by dispersion, stays the hybrid's. As a test of the cut, the change from r²SCAN+rVV10 to ωB97M-V in the barrier differs by 0.02 eV between cluster and slab, or 4% of that value.", "zero_point_terms": "They are harmonic, from the vibrations of 17 atoms at and around the reacting bonds, with all the others held. Each is for r²SCAN+rVV10's own states, and needn't suit a method whose value is between others. None is given for a value whose free molecule isn't wholly among those atoms.", "warnings": "The optimiser's points go through the program's interface for dynamics, which can warn of a trajectory's energy whenever the search jumps to an unrelated structure. A real change of electronic state at a given structure shows against its single point, and is then listed as a doubt."}, "known_errors": ["This sort of step missed our check against measurements. Against 4 measured apparent activation energies, of silanes with silica's OH and of water with Al–CH₃, with zero-point terms added, r²SCAN+rVV10 was off by 0.27 eV on average (31% of their mean size), and too low in 2. On the same structures the error was 0.26 eV (30%) in HSE06-D3(BJ), 0.28 eV (33%) in rev-vdW-DF2, 0.48 eV (56%) in RPBE. Of 5 differences over 0.3 eV between those cases, r²SCAN+rVV10 had the right sign in 3, and was off by 0.45 eV (55%) on average. One reference was measured in supercritical CO₂, and one is our slope through two measured rates. No barrier of a metal precursor, or on a nitride, was checked. As a rough test of energies, one molecule's ligand exchanges in r²SCAN+rVV10 released this share of a whole cycle's measured heat, which includes the film's condensation: 72% for Al₂O₃.", "In 97 random steps of this kind, searched with one potential, a second search with twice the tries found a path more than 0.1 eV lower, or one with no barrier, in 16, where barriers averaged 0.9 eV. Three slower ones hadn't ended, and neither search can find a mechanism that wasn't among its routes.", "On our structures, mostly of non-metals, VASP's single points repeated 133 of r²SCAN+rVV10's barriers to 0.008 eV on average (1% of their mean size), and 159 reaction energies to 0.012 eV (1%). A finer k-mesh moved such values by under 0.01 eV on average (under 1%), and by 0.17 eV at most.", "Energies are electronic ones, extrapolated to no smearing, with no zero-point, thermal or entropy terms and no spin–orbit coupling. They hold for this slab and coverage, and the slab's size wasn't varied for this case."], "reacting_bonds": {"site_and_mechanism": "at an SH bonded to one Ge, with that group's own hydrogen, from a start that also touches an SH bonded to one Ge", "bonds_to_form": ["H84–C94", "Zn85–S83"], "bonds_to_break": ["S83–H84", "Zn85–C94"], "pairs_that_the_search_drew_together": ["Zn85–S73"]}, "outcome": "One saddle was found on the path.", "values": [{"quantity": "barrier", "definition": "The energy of the saddle less that of the adsorbed complex. The path itself starts 0.19 eV above the latter, and no barrier between those two was calculated.", "eV": {"r²SCAN+rVV10": 0.5, "CCSD(T) on a cluster": 0.73, "HSE06-D3(BJ)": 0.59, "rev-vdW-DF2": 0.55, "RPBE": 0.44, "ωB97M-V": 0.83}, "agreement": "The slab's 4 methods with dispersion span 0.33 eV, or 66% of r²SCAN+rVV10's value.", "zero_point_term_to_add_eV": {"r²SCAN+rVV10": -0.05}}, {"quantity": "saddle's energy from the gas", "definition": "The energy of the saddle less that of the reactants apart. It's negative where the saddle lies below the gas's level.", "eV": {"r²SCAN+rVV10": -0.16, "CCSD(T) on a cluster": 0.04, "HSE06-D3(BJ)": -0.14, "rev-vdW-DF2": 0.02, "RPBE": 0.9, "ωB97M-V": 0.15}, "agreement": "The slab's 4 methods with dispersion disagree on the sign, and span 0.31 eV, or 194% of r²SCAN+rVV10's value. RPBE, without dispersion, has the opposite sign to r²SCAN+rVV10. CCSD(T) on a cluster has the opposite sign to r²SCAN+rVV10."}, {"quantity": "reverse barrier", "definition": "The energy of the saddle less that of the path's end.", "eV": {"r²SCAN+rVV10": 1.89, "CCSD(T) on a cluster": 2.06, "HSE06-D3(BJ)": 2.0, "rev-vdW-DF2": 1.86, "RPBE": 1.93, "ωB97M-V": 2.15}, "agreement": "The slab's 4 methods with dispersion span 0.29 eV, or 15% of r²SCAN+rVV10's value.", "zero_point_term_to_add_eV": {"r²SCAN+rVV10": -0.16}}, {"quantity": "largest rise", "definition": "Each method's own largest rise from one state to a later one, between the reactants and the products, among the states that it calculated. In r²SCAN+rVV10 it's from the adsorbed complex to the saddle.", "eV": {"r²SCAN+rVV10": 0.5, "CCSD(T) on a cluster": 0.73, "HSE06-D3(BJ)": 0.59, "rev-vdW-DF2": 0.55, "RPBE": 0.9, "ωB97M-V": 0.83}, "agreement": "The slab's 4 methods with dispersion span 0.33 eV, or 66% of r²SCAN+rVV10's value.", "zero_point_term_to_add_eV": {"r²SCAN+rVV10": -0.05}}, {"quantity": "adsorption energy", "definition": "The energy of the adsorbed complex less that of the reactants apart. It's negative where the gas binds, before it reacts. Only places near the reacting sites were searched.", "eV": {"r²SCAN+rVV10": -0.66, "CCSD(T) on a cluster": -0.69, "HSE06-D3(BJ)": -0.73, "rev-vdW-DF2": -0.53, "RPBE": 0.46, "ωB97M-V": -0.69}, "agreement": "The slab's 4 methods with dispersion agree on the sign, and span 0.20 eV, or 30% of r²SCAN+rVV10's value. RPBE, without dispersion, has the opposite sign to r²SCAN+rVV10."}, {"quantity": "reaction energy", "definition": "The energy of the products apart less that of the reactants apart. It's negative where the step releases energy. The surface after was relaxed from this path's end, and may not be in its lowest form.", "eV": {"r²SCAN+rVV10": -1.83, "CCSD(T) on a cluster": -1.74, "HSE06-D3(BJ)": -1.89, "rev-vdW-DF2": -1.64, "RPBE": -1.22, "ωB97M-V": -1.74}, "agreement": "The slab's 4 methods with dispersion agree on the sign, and span 0.25 eV, or 14% of r²SCAN+rVV10's value. RPBE, without dispersion, has the same sign as r²SCAN+rVV10."}, {"quantity": "reaction energy to the lowest product found", "definition": "The same equation's energy, to the lowest product of a separate search over sites and conformers, which a learned potential proposed and DFT relaxed. No path to that product was calculated. This case's series take this value. Its route or site, before it relaxed: at an SH bonded to one Ge, with that group's own hydrogen. In it S73 is bonded to Ge49 and Zn85; Zn85 is bonded to C87, S73 and S83.", "eV": {"r²SCAN+rVV10": -1.96, "HSE06-D3(BJ)": -2.0, "rev-vdW-DF2": -1.75, "RPBE": -1.36, "ωB97M-V": -1.89}, "agreement": "The slab's 4 methods with dispersion agree on the sign, and span 0.25 eV, or 13% of r²SCAN+rVV10's value. RPBE, without dispersion, has the same sign as r²SCAN+rVV10."}, {"quantity": "reaction energy before anything leaves", "definition": "The energy of the path's end less that of the reactants apart.", "eV": {"r²SCAN+rVV10": -2.05, "CCSD(T) on a cluster": -2.01, "HSE06-D3(BJ)": -2.14, "rev-vdW-DF2": -1.83, "RPBE": -1.03, "ωB97M-V": -2.01}, "agreement": "The slab's 4 methods with dispersion agree on the sign, and span 0.31 eV, or 15% of r²SCAN+rVV10's value. RPBE, without dispersion, has the same sign as r²SCAN+rVV10."}, {"quantity": "desorption energy of what leaves", "definition": "The energy of the products apart less that of the path's end. It includes the surface's relaxation afterwards, and no barrier to it was searched for.", "eV": {"r²SCAN+rVV10": 0.22, "CCSD(T) on a cluster": 0.27, "HSE06-D3(BJ)": 0.26, "rev-vdW-DF2": 0.2, "RPBE": -0.19, "ωB97M-V": 0.27}, "agreement": "The slab's 4 methods with dispersion agree on the sign, and span 0.07 eV, or 32% of r²SCAN+rVV10's value. RPBE, without dispersion, has the opposite sign to r²SCAN+rVV10.", "zero_point_term_to_add_eV": {"r²SCAN+rVV10": -0.03}}], "rate_constants": {"about": "log₁₀ of rates in s⁻¹ over one saddle at one site, by harmonic transition-state theory. Each takes its method's energies, and r²SCAN+rVV10's quantum vibrations of the atoms that the zero-point terms cover, with those under 50 cm⁻¹ raised to that. The spread is that of the methods with dispersion. It isn't the whole error, since tunnelling, other paths, anharmonic motion and the other atoms' entropy are left out. None is given where a barrier is too low for the theory, or from a molecule that the method binds by under 3kT. They haven't been checked against measurements, and aren't rates of growth or etching.", "tables": [{"of": "From the adsorbed complex over the saddle. The molecule can desorb instead, so this doesn't rank gases by how readily they react.", "rates": [{"celsius": 100, "log10_per_second": {"r²SCAN+rVV10": 6.3, "CCSD(T) on a cluster": 3.2, "HSE06-D3(BJ)": 5.1, "rev-vdW-DF2": 5.6, "RPBE": null, "ωB97M-V": 1.8}, "spread_in_decades": 4.5}, {"celsius": 200, "log10_per_second": {"r²SCAN+rVV10": 7.6, "CCSD(T) on a cluster": 5.1, "HSE06-D3(BJ)": 6.6, "rev-vdW-DF2": 7.0, "RPBE": null, "ωB97M-V": 4.0}, "spread_in_decades": 3.6}, {"celsius": 300, "log10_per_second": {"r²SCAN+rVV10": 8.4, "CCSD(T) on a cluster": 6.4, "HSE06-D3(BJ)": 7.6, "rev-vdW-DF2": 7.9, "RPBE": null, "ωB97M-V": 5.5}, "spread_in_decades": 2.9}, {"celsius": 400, "log10_per_second": {"r²SCAN+rVV10": 9.0, "CCSD(T) on a cluster": 7.3, "HSE06-D3(BJ)": 8.3, "rev-vdW-DF2": 8.6, "RPBE": null, "ωB97M-V": 6.5}, "spread_in_decades": 2.5}]}, {"of": "Backwards from the path's end over the saddle. The molecule can desorb instead, so this doesn't rank gases by how readily they react.", "rates": [{"celsius": 100, "log10_per_second": {"r²SCAN+rVV10": -11.5, "CCSD(T) on a cluster": -13.8, "HSE06-D3(BJ)": -13.1, "rev-vdW-DF2": -11.1, "RPBE": null, "ωB97M-V": -15.1}, "spread_in_decades": 4.0}, {"celsius": 200, "log10_per_second": {"r²SCAN+rVV10": -6.6, "CCSD(T) on a cluster": -8.4, "HSE06-D3(BJ)": -7.8, "rev-vdW-DF2": -6.2, "RPBE": null, "ωB97M-V": -9.4}, "spread_in_decades": 3.2}, {"celsius": 300, "log10_per_second": {"r²SCAN+rVV10": -3.4, "CCSD(T) on a cluster": -4.9, "HSE06-D3(BJ)": -4.4, "rev-vdW-DF2": -3.1, "RPBE": null, "ωB97M-V": -5.7}, "spread_in_decades": 2.6}, {"celsius": 400, "log10_per_second": {"r²SCAN+rVV10": -1.1, "CCSD(T) on a cluster": -2.4, "HSE06-D3(BJ)": -2.0, "rev-vdW-DF2": null, "RPBE": null, "ωB97M-V": -3.1}}]}]}, "states": {"about": "All of these are r²SCAN+rVV10's, unless a key names another method. An atom's number is its place in the cell, and a bonded neighbour is any atom within about 1.3 times the sum of the covalent radii, which at a saddle can be a mere contact. Energies count from the surface before the step, with any arriving gas far away. An imaginary wavenumber is from DFT's curvature along a direction that the optimiser's model gave, so its size is a lower limit. Stiff vibrations are the harmonic ones above 1300 cm⁻¹, of the atoms around the reacting bonds alone. Bader's charges are left out where their basins were doubtful, and on a slab with covalent bonds between like atoms, where their signs can mislead. Löwdin's are on another scale, and are too positive by the electrons that their orbitals miss, as their mean shows. A slab's gap and edges are those of the whole thin slab at its k-points, surface states and underside included, so they aren't the material's own. Those points omit Γ, so they can overstate even the slab's gap, and serve only to compare states. Where a molecule has no bound empty level, its LUMO is a state of its box. The dipole is the whole cell's, and is positive where its positive end is on top.", "in_order": [{"state": "the surface before the step", "is": "a minimum", "lengths_Å": {"S83–H84": 1.35}, "stiff_vibrations_per_cm": [2585, 2658], "bonded_neighbours_Å": {"S73": "H74 1.35, Ge49 2.26", "S83": "H84 1.35, Ge56 2.24", "H84": "S83 1.35"}, "loewdin_charges_e": {"S73": -0.21, "S83": -0.21, "H84": 0.15, "mean of all atoms": 0.03}, "gap_eV": {"r²SCAN+rVV10": 1.38, "HSE06-D3(BJ)": 1.78}, "band_edges_from_the_vacuum_eV": {"r²SCAN+rVV10": {"highest_filled": -5.39, "lowest_empty": -4.02}, "HSE06-D3(BJ)": {"highest_filled": -5.61, "lowest_empty": -3.83}}, "dipole_e_Å": -0.36}, {"state": "the arriving gas", "is": "a molecule of ZnC₄H₁₀", "lengths_Å": {"Zn85–C94": 1.93}, "bonded_neighbours_Å": {"Zn85": "C87 1.93, C94 1.93", "C94": "H99 1.10, H98 1.10, C93 1.53, Zn85 1.93"}, "loewdin_charges_e": {"Zn85": 1.12, "C94": -0.78, "mean of all atoms": 0.04}, "homo_lumo_gap_eV": {"r²SCAN+rVV10": 5.15, "HSE06-D3(BJ)": 5.59}}, {"state": "the adsorbed complex", "is": "a minimum off the path, the lowest that was found with the gas whole, which may lie at another site", "energy_eV": -0.66, "lengths_Å": {"Zn85–C94": 1.95, "Zn85–S83": 3.01, "Zn85–H77": 2.33}, "bonded_neighbours_Å": {"H77": "Ge51 1.54", "S83": "H84 1.35, Ge56 2.26", "Zn85": "C87 1.94, C94 1.95", "C94": "H98 1.10, H99 1.10, C93 1.53, Zn85 1.95"}, "loewdin_charges_e": {"H77": -0.05, "S83": -0.23, "Zn85": 1.16, "C94": -0.76, "mean of all atoms": 0.03}, "gap_eV": {"r²SCAN+rVV10": 1.37, "HSE06-D3(BJ)": 1.78}, "dipole_e_Å": -0.39}, {"state": "the path's start", "is": "a minimum", "energy_eV": -0.47, "lengths_Å": {"H84–C94": 2.33, "Zn85–S83": 3.31, "S83–H84": 1.35, "Zn85–C94": 1.96, "Zn85–S73": 2.75}}, {"state": "the saddle", "is": "a saddle", "energy_eV": -0.16, "lengths_Å": {"H84–C94": 1.57, "Zn85–S83": 2.83, "S83–H84": 1.6, "Zn85–C94": 2.08, "Zn85–S73": 2.55}, "angles_deg": {"S83–H84–C94": 173, "Zn85–C94–H84": 58, "H84–S83–Zn85": 37, "C94–Zn85–S83": 79}, "imaginary_wavenumber_per_cm": 920, "bonded_neighbours_Å": {"S73": "H74 1.35, Ge49 2.29, Zn85 2.55", "S83": "H84 1.60, Ge56 2.20", "H84": "S83 1.60, Zn85 1.83", "Zn85": "H84 1.83, C87 1.95, C94 2.08, S73 2.55", "C94": "H99 1.10, H98 1.10, C93 1.53, Zn85 2.08"}, "loewdin_charges_e": {"S73": -0.25, "S83": -0.41, "H84": 0.1, "Zn85": 1.26, "C94": -0.67, "mean of all atoms": 0.03}, "gap_eV": {"r²SCAN+rVV10": 1.36, "HSE06-D3(BJ)": 1.77}, "dipole_e_Å": -0.24}, {"state": "the path's end", "is": "a minimum", "energy_eV": -2.05, "lengths_Å": {"H84–C94": 1.1, "Zn85–S83": 2.22, "S83–H84": 3.28, "Zn85–C94": 4.27, "Zn85–S73": 2.56}, "bonded_neighbours_Å": {"S73": "H74 1.35, Ge49 2.30, Zn85 2.56", "S83": "Ge56 2.21, Zn85 2.22", "H84": "C94 1.10", "Zn85": "C87 1.96, S83 2.22, S73 2.56", "C94": "H98 1.09, H99 1.09, H84 1.10, C93 1.52"}, "loewdin_charges_e": {"S73": -0.24, "S83": -0.64, "H84": 0.15, "Zn85": 1.2, "C94": -0.43, "mean of all atoms": 0.03}, "gap_eV": {"r²SCAN+rVV10": 1.37, "HSE06-D3(BJ)": 1.77}, "dipole_e_Å": -0.29}, {"state": "the surface after the step", "is": "a minimum", "lengths_Å": {"Zn85–S83": 2.21, "Zn85–S73": 2.57}, "stiff_vibrations_per_cm": [1438, 2670, 2992, 3036], "bonded_neighbours_Å": {"S73": "H74 1.34, Ge49 2.30, Zn85 2.57", "S83": "Ge56 2.21, Zn85 2.21", "Zn85": "C87 1.95, S83 2.21, S73 2.57"}, "loewdin_charges_e": {"S73": -0.24, "S83": -0.65, "Zn85": 1.2, "mean of all atoms": 0.03}, "gap_eV": {"r²SCAN+rVV10": 1.36, "HSE06-D3(BJ)": 1.76}, "band_edges_from_the_vacuum_eV": {"r²SCAN+rVV10": {"highest_filled": -5.34, "lowest_empty": -3.97}, "HSE06-D3(BJ)": {"highest_filled": -5.57, "lowest_empty": -3.81}}, "dipole_e_Å": -0.33}, {"state": "the leaving gas", "is": "a molecule of C₂H₆", "lengths_Å": {"H84–C94": 1.09}, "bonded_neighbours_Å": {"H84": "C94 1.09", "C94": "H99 1.09, H98 1.09, H84 1.09, C93 1.52"}, "loewdin_charges_e": {"H84": 0.2, "C94": -0.44, "mean of all atoms": 0.04}, "homo_lumo_gap_eV": {"r²SCAN+rVV10": 8.37, "HSE06-D3(BJ)": 8.77}}]}, "structures": {"about": "Positions in Å of the reacting groups and the atoms that hold them, with the vacuum along +z. The slab is periodic in its plane, so two bonded atoms may be printed a cell apart. The minima and saddles are r²SCAN+rVV10's.", "the path's start": "Ge49 6.22 5.13 15.23; Ge56 3.35 2.26 15.24; S73 5.86 5.77 17.36; H74 4.92 6.69 17.08; S83 2.51 2.65 17.29; H84 3.71 2.57 17.93; Zn85 4.59 4.28 19.29; C86 2.29 6.07 18.82; C87 3.41 5.74 19.82; H88 1.75 6.98 19.09; H89 2.67 6.20 17.80; H90 1.56 5.26 18.77; H91 2.98 5.53 20.80; H92 4.05 6.63 19.96; C93 5.40 1.42 19.77; C94 5.75 2.72 19.04; H95 4.43 1.01 19.44; H96 6.14 0.63 19.60; H97 5.32 1.57 20.85; H98 6.74 3.06 19.37; H99 5.88 2.53 17.96", "the saddle": "Ge49 6.21 5.11 15.19; Ge56 3.34 2.28 15.31; S73 5.80 5.74 17.35; H74 4.89 6.69 17.06; S83 2.60 2.71 17.34; H84 4.03 2.75 18.07; Zn85 4.29 4.37 18.88; C86 2.01 6.12 18.83; C87 3.19 5.74 19.72; H88 1.45 6.98 19.23; H89 2.32 6.40 17.82; H90 1.30 5.30 18.72; H91 2.84 5.40 20.69; H92 3.83 6.61 19.90; C93 5.04 1.38 19.64; C94 5.40 2.61 18.80; H95 4.24 0.81 19.17; H96 5.90 0.71 19.76; H97 4.70 1.67 20.63; H98 6.21 3.17 19.30; H99 5.84 2.32 17.83", "the path's end": "Ge49 6.21 5.09 15.18; Ge56 3.33 2.37 15.30; S73 5.58 5.58 17.34; H74 5.31 6.88 17.12; S83 2.54 2.96 17.28; H84 5.77 2.60 17.75; Zn85 3.14 5.01 17.85; C86 1.23 7.01 19.01; C87 2.69 6.56 18.96; H88 1.08 7.81 19.75; H89 0.90 7.41 18.05; H90 0.55 6.20 19.27; H91 3.02 6.27 19.97; H92 3.33 7.39 18.67; C93 5.31 1.66 19.64; C94 6.29 2.24 18.64; H95 4.74 0.83 19.21; H96 5.82 1.28 20.53; H97 4.58 2.41 19.97; H98 6.85 3.08 19.06; H99 7.02 1.49 18.31"}, "run_times": ["search for the step's paths with the learned potential PET-MAD and D3(BJ) (99 atoms): 1,955 s on 16 vCPUs (Intel Xeon).", "first guesses at the step's saddles with the learned potential PET-MAD and D3(BJ) (99 atoms): 246 s on 16 vCPUs (Intel Xeon).", "searches for saddles and their ends with a learned potential, and not DFT, 3 runs (99 atoms): 29 to 90 s each on one shared H100.", "turning groups about their bonds, with no energies: 2 s on 4 vCPUs (AMD EPYC).", "relaxations with a learned potential, and not DFT, 2 runs (91 to 99 atoms): 34 to 35 s each on one shared H100.", "checks of the proposed structures with the learned potential PET-MAD and D3(BJ), 2 runs (99 atoms): 40 to 288 s each on 8 vCPUs (AMD EPYC, Intel Xeon).", "r²SCAN+rVV10 relaxation in our DFT code, with the learned potential PET-MAD choosing the steps, 11 runs (84 to 99 atoms): 60 to 167 s each on 16 vCPUs (AMD EPYC, Intel Xeon).", "r²SCAN+rVV10 single point in our DFT code, with a search for lower electronic states, 14 runs (84 to 99 atoms): 138 to 492 s each on 16 vCPUs (AMD EPYC, AMD EPYC 9755, Intel Xeon, Intel Xeon 6975P-C).", "r²SCAN+rVV10 relaxation of a molecule in our DFT code, with the learned potential PET-MAD choosing the steps, 3 runs (8 to 15 atoms): 21 to 26 s each on 8 vCPUs (AMD EPYC).", "r²SCAN+rVV10 single point of a molecule in our DFT code, with a search for lower electronic states, 3 runs (8 to 15 atoms): 23 to 30 s each on 8 vCPUs (AMD EPYC, AMD EPYC 9755).", "r²SCAN+rVV10 search for saddles and their ends in our DFT code, with the learned potential PET-MAD choosing the steps (99 atoms): 2,748 s on 16 vCPUs (AMD EPYC).", "search for the lowest product with the learned potential PET-MAD and D3(BJ) (99 atoms): 398 s on 16 vCPUs (AMD EPYC).", "rev-vdW-DF2 single point in our DFT code, with a search for lower electronic states, 2 runs (84 to 91 atoms): 109 to 124 s each on 16 vCPUs (AMD EPYC, Intel Xeon 6975P-C).", "RPBE single point in our DFT code, with a search for lower electronic states, 2 runs (84 to 91 atoms): 104 to 301 s each on 16 vCPUs (AMD EPYC, Intel Xeon).", "HSE06-D3(BJ) single point in our DFT code, with a search for lower electronic states (91 atoms): 29 s on one H100.", "ωB97M-V single point in our DFT code, with a search for lower electronic states (91 atoms): 71 s on one H100.", "rev-vdW-DF2 single point of a molecule in our DFT code, with a search for lower electronic states, 2 runs (8 to 15 atoms): 17 to 25 s each on 8 vCPUs (AMD EPYC 9755, Intel Xeon).", "RPBE single point of a molecule in our DFT code, with a search for lower electronic states, 2 runs (8 to 15 atoms): 9 to 13 s each on 8 vCPUs (AMD EPYC 9755, Intel Xeon).", "HSE06-D3(BJ) single point of a molecule in our DFT code, with a search for lower electronic states, 2 runs (8 to 15 atoms): 17 to 45 s each on 8 vCPUs (AMD EPYC 9755, Intel Xeon).", "ωB97M-V single point of a molecule in our DFT code, with a search for lower electronic states, 2 runs (8 to 15 atoms): 54 to 111 s each on 8 vCPUs (AMD EPYC 9755, Intel Xeon).", "HSE06-D3(BJ) single point in our DFT code, with a search for lower electronic states (84 atoms): 28 s on one H200.", "ωB97M-V single point in our DFT code, with a search for lower electronic states (84 atoms): 65 s on one H200.", "rev-vdW-DF2 single points on 4 structures in our DFT code, with a search for lower electronic states (99 atoms): 365 s on 16 vCPUs (AMD EPYC).", "RPBE single points on 4 structures in our DFT code, with a search for lower electronic states (99 atoms): 785 s on 16 vCPUs (Intel Xeon).", "HSE06-D3(BJ) single points on 4 structures in our DFT code, with a search for lower electronic states (99 atoms): 4,886 s on 16 vCPUs (AMD EPYC 9755).", "ωB97M-V single points on 4 structures in our DFT code, with a search for lower electronic states (99 atoms): 12,223 s on 16 vCPUs (AMD EPYC).", "r²SCAN+rVV10 force constants by finite differences in our DFT code, 5 runs (84 to 99 atoms): 756 to 4,401 s each on 16 vCPUs (AMD EPYC, Intel Xeon).", "r²SCAN+rVV10 force constants by finite differences in our DFT code, 2 runs (8 to 15 atoms): 166 to 763 s each on 8 vCPUs (AMD EPYC 9755, Intel Xeon).", "single points of a molecule or a capped cluster in HSE06-D3(BJ), ωB97M-V, r²SCAN+rVV10, in a triple-zeta basis, in our DFT code, 7 runs (8 to 28 atoms): 3 to 68 s each on 8 vCPUs (AMD EPYC, AMD EPYC 9755, Intel Xeon).", "CCSD(T) of a molecule or a capped cluster in a triple-zeta basis, with MP2 in a quadruple-zeta one, in our DFT code (13 atoms): 36 s on 16 vCPUs (AMD EPYC).", "CCSD(T) of a molecule or a capped cluster in a triple-zeta basis, with MP2 in a quadruple-zeta one, in our DFT code, 2 runs (8 to 15 atoms): 11 to 60 s each on 8 vCPUs (AMD EPYC).", "CCSD(T) of a molecule or a capped cluster in a triple-zeta basis, with MP2 in a quadruple-zeta one, in our DFT code, 4 runs (20 to 28 atoms): 79 to 485 s each on 32 vCPUs (AMD EPYC, Intel Xeon)."]}